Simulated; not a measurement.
{"formula": "Mg2AsPO7", "space_group": "Cm", "property": "Raman spectrum", "method": {"name": "harmonic modes at Γ, from force constants, Born charges and Raman tensors by perturbation theory in r²SCAN, with Placzek's formula for a powder's areas at 532 nm and 300 K, off resonance", "program": "The DFT code, with our own scripts for the modes, their symmetries and their areas", "known_error": "In our tests on 40 insulators, half of 110 measured Raman lines were met within 1.4%, and nine in ten within 7%; the line of largest area was the one that is measured strongest in 8 of 10 crystals (whose spectra we took from memory), and no efficiency was set against a measured one."}, "notes": ["Strongest means of largest area. Widths aren't calculated, and a narrow line may stand taller.", "A mode whose frequency is imaginary or zero has no Raman strength.", "Only a few kinds of bond are examined in naming a mode's motion, so it may also stretch others.", "A negative frequency is an imaginary one.", "Stability away from Γ wasn't calculated.", "The remaining notes are on the crystal's structure and ground state.", "The gap in r²SCAN is typically 20 to 30% too narrow, by our tests."], "caution": "Some of these results are doubtful; see the notes after them.", "structure": {"cell": {"a": 6.47, "b": 8.403, "c": 4.658, "beta": 103.44}, "sites": [["Mg", "4b", 0, 0.1895, 0], ["As", "2a", 0.2641, 0, 0.6014], ["P", "2a", 0.7204, 0, 0.4131], ["O", "2a", 0.1172, 0, 0.2572], ["O", "2a", 0.5204, 0, 0.5487], ["O", "2a", 0.8999, 0, 0.6963], ["O", "4b", 0.2201, 0.35, 0.2286], ["O", "4b", 0.2612, 0.1672, 0.7937]], "relaxed_in": "r²SCAN", "starting_structure": "a calculated one from the Open Quantum Materials Database"}, "values": {"lines_allowed_by_symmetry": 30, "strongest_line_cm-1": 851, "strongest_line_percent_of_area": 27, "strongest_line_efficiency_1e-9_per_cm_per_sr": 55, "total_efficiency_1e-9_per_cm_per_sr": 200, "lines": [{"frequency_cm-1": -23, "symmetry": "A″", "area_percent_of_strongest": null, "kinetic_energy_and_motion": "O 86%; bends AsPO₇ groups"}, {"frequency_cm-1": 137, "symmetry": "A′", "area_percent_of_strongest": 24, "kinetic_energy_and_motion": "O 83%; bends AsPO₇ groups"}, {"frequency_cm-1": 179, "symmetry": "A″", "area_percent_of_strongest": 2, "kinetic_energy_and_motion": "O 63%, As 20%; turns AsPO₇ groups"}, {"frequency_cm-1": 211, "symmetry": "A′", "area_percent_of_strongest": 2, "kinetic_energy_and_motion": "Mg 61%, O 23%; stretches Mg–O"}, {"frequency_cm-1": 220, "symmetry": "A″", "area_percent_of_strongest": 3, "kinetic_energy_and_motion": "Mg 83%, O 17%; stretches Mg–O"}, {"frequency_cm-1": 235, "symmetry": "A′", "area_percent_of_strongest": 6, "kinetic_energy_and_motion": "O 46%, Mg 26%, As 17%; turns AsPO₇ groups"}, {"frequency_cm-1": 237, "symmetry": "A″", "area_percent_of_strongest": 4, "kinetic_energy_and_motion": "O 85%; bends AsPO₇ groups"}, {"frequency_cm-1": 247, "symmetry": "A″", "area_percent_of_strongest": 2, "kinetic_energy_and_motion": "O 53%, Mg 37%"}, {"frequency_cm-1": 269, "symmetry": "A′", "area_percent_of_strongest": 18, "kinetic_energy_and_motion": "O 47%, As 38%; bends AsPO₇ groups"}, {"frequency_cm-1": 338, "symmetry": "A′", "area_percent_of_strongest": 9, "kinetic_energy_and_motion": "O 77%; bends AsPO₇ groups"}, {"frequency_cm-1": 339, "symmetry": "A″", "area_percent_of_strongest": 4, "kinetic_energy_and_motion": "O 52%, Mg 40%; stretches Mg–O"}, {"frequency_cm-1": 344, "symmetry": "A′", "area_percent_of_strongest": 5, "kinetic_energy_and_motion": "Mg 52%, O 42%; stretches Mg–O"}, {"frequency_cm-1": 368, "symmetry": "A″", "area_percent_of_strongest": 9, "kinetic_energy_and_motion": "O 70%, Mg 22%; bends AsPO₇ groups"}, {"frequency_cm-1": 374, "symmetry": "A′", "area_percent_of_strongest": 29, "kinetic_energy_and_motion": "O 65%; bends AsPO₇ groups"}, {"frequency_cm-1": 389, "symmetry": "A′", "area_percent_of_strongest": 10, "kinetic_energy_and_motion": "O 60%, Mg 32%; bends AsPO₇ groups"}, {"frequency_cm-1": 413, "symmetry": "A″", "area_percent_of_strongest": 1, "kinetic_energy_and_motion": "O 48%, Mg 38%; bends AsPO₇ groups"}, {"frequency_cm-1": 438, "symmetry": "A′", "area_percent_of_strongest": 3, "kinetic_energy_and_motion": "O 66%, Mg 25%; bends AsPO₇ groups"}, {"frequency_cm-1": 463, "symmetry": "A″", "area_percent_of_strongest": 2, "kinetic_energy_and_motion": "O 76%, Mg 22%; stretches Mg–O"}, {"frequency_cm-1": 479, "symmetry": "A′", "area_percent_of_strongest": "<1", "kinetic_energy_and_motion": "O 81%; bends AsPO₇ groups"}, {"frequency_cm-1": 488, "symmetry": "A″", "area_percent_of_strongest": 3, "kinetic_energy_and_motion": "O 90%; bends AsPO₇ groups"}, {"frequency_cm-1": 538, "symmetry": "A′", "area_percent_of_strongest": 6, "kinetic_energy_and_motion": "O 66%, P 29%; bends AsPO₇ groups"}, {"frequency_cm-1": 563, "symmetry": "A″", "area_percent_of_strongest": 2, "kinetic_energy_and_motion": "O 78%, P 20%; bends AsPO₇ groups"}, {"frequency_cm-1": 646, "symmetry": "A′", "area_percent_of_strongest": 22, "kinetic_energy_and_motion": "O 48%, P 43%"}, {"frequency_cm-1": 851, "symmetry": "A′", "area_percent_of_strongest": 100, "kinetic_energy_and_motion": "O 96%; stretches As–O symmetrically"}, {"frequency_cm-1": 883, "symmetry": "A″", "area_percent_of_strongest": 10, "kinetic_energy_and_motion": "O 80%, As 19%; stretches As–O antisymmetrically"}, {"frequency_cm-1": 897, "symmetry": "A′", "area_percent_of_strongest": 10, "kinetic_energy_and_motion": "O 81%, As 18%; stretches As–O antisymmetrically"}, {"frequency_cm-1": 985, "symmetry": "A′", "area_percent_of_strongest": 60, "kinetic_energy_and_motion": "O 81%, P 18%; stretches P–O symmetrically"}, {"frequency_cm-1": 1051, "symmetry": "A′", "area_percent_of_strongest": 7, "kinetic_energy_and_motion": "O 81%, P 19%; stretches P–O antisymmetrically"}, {"frequency_cm-1": 1080, "symmetry": "A′", "area_percent_of_strongest": 6, "kinetic_energy_and_motion": "O 74%, P 25%; stretches P–O antisymmetrically"}, {"frequency_cm-1": 1094, "symmetry": "A″", "area_percent_of_strongest": 8, "kinetic_energy_and_motion": "O 58%, P 41%; stretches P–O antisymmetrically"}], "optical_modes_by_where_symmetry_allows_them": {"Raman and infrared": "17A′ + 13A″"}, "mean_electronic_permittivity": 2.8}, "ground_state": {"method": "r²SCAN", "program": "dft", "energy_above_hull_meV_per_atom": 7, "magnetic_order": "none"}, "notes_on_the_results": {"notes": ["In the vibration at 851 cm⁻¹, with the largest move of an atom taken as 0.1 Å, the first-order changes of length include −0.02 to +0.05 Å for P–O (1.53 to 1.57 Å long, and changing most at 1.57), −0.04 to +0.10 Å for As–O (1.66 to 1.73 Å long, and changing most at 1.67) and −0.08 to +0.02 Å for Mg–O (2.02 to 2.33 Å long, and changing most at 2.02).", "For the three strongest lines, the sites with at least 15% of the kinetic energy are: O5 (70%) and O1 (19%) in the A′ line at 851 cm⁻¹; O3 (40%), O4 (29%) and P (18%) in the A′ line at 985 cm⁻¹; O1 (29%) in the A′ line at 374 cm⁻¹. An element's sites are numbered in the structure's order.", "The lowest frequency is too near zero to tell whether the crystal would distort, since for such a vibration a real one under 31 cm⁻¹ can't be told from an imaginary one.", "Polar modes are given at their transverse frequencies, with only the Raman area that is scattered within about 15 cm⁻¹ of those. Their longitudinal and oblique waves scatter at other frequencies, up to 1162 cm⁻¹, and are left out of the lines, the total and the shares."]}, "run_times": {"this_property": ["r²SCAN DFPT Γ-point phonons, permittivity and Born charges with their ground state (11 atoms, 80 k-points, further k-points of its own for the field's response): 28 s on 16 vCPUs (Intel Xeon).", "r²SCAN DFPT Raman tensors and χ⁽²⁾ with their ground state (11 atoms, 36 k-points, 80-point k-mesh for the density and further k-points of its own for the field's response): 59 s on 16 vCPUs (Intel Xeon).", "Together these used 23 vCPU-minutes."]}}